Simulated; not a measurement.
{"material": "amorphous Al₇₅Hf₂₅ oxynitride with 12% N", "family": "amorphous high-κ oxides", "design": {"base": "Al", "second": "Hf", "second_percent": 25, "third": null, "third_percent": 0, "fourth": null, "fourth_percent": 0, "nitrogen": 12}, "nominal_atomic_percent": {"Al": 29.61, "Hf": 9.87, "N": 7.26, "O": 53.26}, "method": "One cell of this glass, which learned potentials quenched from the melt and DFT then relaxed. One cell's values scatter about the glass's. Springs kept the hot anions from pairing. So fast a quench leaves more disorder than a real glass has, and the composition may really crystallise or unmix. VASP then calculated the cells in r²SCAN+rVV10 at one k-point, without spin. A cell counts as relaxed if no force is over 0.15 eV/Å. A learned potential proposes how the ions follow a strain or a field, and directions in which it slides are pinned. That can leave one cell's modulus a fifth too high. The moduli are Voigt's averages, an upper bound. Neighbours are counted within 1.32 times the cation's usual distance to its three nearest anions, and their means are over the cations. The mean bond length averages each kind of bond's median. The formation energy is from the elements' crystals and molecules, whose runs had their own cutoff and k-meshes, with no correction. The electrons' responses are plain r²SCAN's. The spectrum is of independent electrons on a finer mesh, with the empty bands raised by HSE06's shift. Tauc's line is fitted where α is 30,000 to 200,000 per cm, and no gap is given where it ends well below the cells' lowest transitions. The index is at 633 nm, from ε∞ in a finite field, with that spectrum's dispersion.", "check_against_measurements": {"summary": "Against measurements on dense films and bulk glasses of oxides and oxynitrides, this method's mean error, and its root-mean-square error in a change, were: density 1% low and 5% (45 cases); Young's modulus 18% low and 21% (29 cases); index 1% high and 3% (34 cases); dielectric constant κ 3% low and 37% (76 cases); Tauc gap 13% low and 23% (31 cases, and 1 with no value). Over amorphous materials of all sorts, they were 1% high and 2% for 50 bond lengths, and 1% high and 13% for 53 coordination numbers. No formation energy or thermal conductivity was compared.", "properties": {"density": {"bar": "met", "least_change_taken_as_resolved": "12%"}, "Young's modulus": {"bar": "missed, with an error in a change of 21% (23% among films), against a bar of 11% and 64% for predicting no change", "least_change_taken_as_resolved": "26%"}, "refractive index": {"bar": "missed, with an error in a change of 4.1% among films, against a bar of 3.5% and 19% for predicting no change", "least_change_taken_as_resolved": "7%"}, "dielectric constant κ": {"bar": "missed, with an error in a change of 37% (45% among films), against a bar of 15% and 90% for predicting no change", "least_change_taken_as_resolved": "57%"}, "Tauc gap": {"bar": "missed, with an error in a change of 23%, against a bar of 9% and 39% for predicting no change", "least_change_taken_as_resolved": "26%"}, "mean bond length": {"bar": "missed, with an error in a change of 2.7% among films, against a bar of 2% and 22% for predicting no change", "least_change_taken_as_resolved": "4%"}, "mean coordination number": {"bar": "missed, with an error in a change of 13% (15% among films), against a bar of 10% and 69% for predicting no change", "least_change_taken_as_resolved": "17%"}}}, "atoms_in_the_cell": {"Al": 29, "Hf": 10, "N": 7, "O": 53}, "density_g_per_cm3": 5.37, "youngs_modulus_gpa": 169.985, "mean_coordination": 4.923, "mean_bond_length_angstrom": 1.913, "formation_energy_ev_per_atom": -3.116, "bulk_modulus_gpa": 150.948, "shear_modulus_gpa": 64.765, "failures": [], "structure_from_the_learned_potential": {"cubic_cell_side_angstrom": 10.281, "positions_angstrom": {"Al": [[3.093, 6.596, 8.598], [8.645, 5.938, 0.052], [6.541, 2.046, 5.82], [4.83, 8.719, 9.175], [4.451, 0.93, 1.026], [2.194, 0.188, 9.986], [6.88, 9.09, 6.47], [6.462, 1.251, 3.013], [4.074, 9.173, 6.352], [0.555, 0.801, 4.852], [10.091, 7.03, 2.561], [6.441, 3.835, 1.058], [4.548, 0.934, 8.142], [6.314, 6.015, 6.411], [6.146, 5.75, 3.47], [8.289, 9.197, 3.804], [9.279, 1.325, 2.547], [9.046, 6.77, 5.34], [0.535, 4.168, 4.839], [8.46, 7.76, 8.263], [4.219, 2.744, 4.625], [7.984, 3.966, 4.195], [0.295, 4.15, 1.898], [8.922, 0.44, 7.025], [5.293, 8.717, 3.264], [0.632, 7.833, 10.237], [2.133, 1.684, 2.396], [5.514, 6.542, 0.702], [3.551, 4.471, 2.399]], "Hf": [[1.756, 1.892, 7.14], [9.461, 1.956, 9.92], [4.472, 3.877, 7.292], [2.3, 9.1, 2.937], [0.396, 5.5, 7.752], [7.842, 9.084, 0.941], [1.363, 8.611, 7.123], [3.09, 6.438, 4.965], [7.812, 3.709, 8.008], [2.243, 3.52, 9.854]], "N": [[8.872, 0.582, 0.935], [8.859, 5.32, 8.608], [9.063, 7.74, 10.034], [6.835, 9.762, 2.829], [0.433, 0.139, 6.548], [4.075, 0.052, 9.745], [7.379, 5.794, 4.888]], "O": [[8.19, 8.397, 5.322], [5.785, 1.997, 1.518], [7.96, 2.152, 3.381], [9.89, 7.497, 7.134], [8.702, 8.068, 2.478], [0.636, 2.488, 5.406], [7.645, 3.103, 10.035], [5.784, 2.121, 7.511], [9.902, 5.184, 5.944], [1.313, 9.116, 9.196], [9.665, 0.087, 3.76], [7.927, 3.207, 5.917], [6.975, 5.575, 0.408], [8.18, 9.466, 7.951], [1.953, 4.997, 4.291], [3.131, 2.945, 6.002], [3.613, 7.71, 3.371], [1.77, 0.094, 1.424], [6.217, 4.819, 7.766], [9.66, 4.252, 3.521], [1.126, 7.866, 1.69], [1.177, 3.686, 7.961], [5.491, 3.615, 5.467], [0.137, 7.183, 4.245], [2.043, 4.54, 1.477], [5.377, 8.754, 5.177], [4.793, 4.722, 1.113], [5.462, 9.645, 7.581], [3.484, 2.428, 8.486], [3.049, 2.089, 0.837], [3.471, 8.216, 7.841], [2.022, 0.613, 3.902], [0.195, 3.574, 0.177], [0.474, 2.327, 2.387], [5.885, 7.162, 2.389], [3.416, 4.873, 8.772], [1.406, 6.504, 9.34], [6.942, 7.392, 7.332], [3.228, 0.394, 6.94], [4.163, 9.964, 2.368], [6.262, 8.422, 10.225], [1.211, 1.489, 9.235], [2.561, 8.581, 5.417], [9.736, 5.69, 1.454], [2.025, 6.478, 6.857], [3.33, 2.847, 3.15], [6.898, 4.312, 2.744], [5.43, 1.436, 4.454], [8.954, 1.908, 8.012], [4.221, 7.14, 9.907], [4.418, 5.301, 3.718], [7.505, 0.517, 5.922], [4.517, 5.957, 6.327]]}}, "structure_relaxed_by_dft": {"cubic_cell_side_angstrom": 10.28, "positions_angstrom": {"Al": [[3.098, 6.589, 8.574], [8.653, 5.93, 0.06], [6.534, 2.045, 5.821], [4.823, 8.713, 9.166], [4.451, 0.923, 1.029], [2.189, 0.201, 9.998], [6.88, 9.086, 6.472], [6.454, 1.259, 3.014], [4.075, 9.177, 6.346], [0.552, 0.799, 4.854], [10.098, 7.037, 2.566], [6.438, 3.842, 1.054], [4.548, 0.933, 8.148], [6.31, 6.012, 6.406], [6.154, 5.755, 3.471], [8.288, 9.204, 3.804], [9.279, 1.33, 2.547], [9.06, 6.777, 5.348], [0.531, 4.164, 4.84], [8.454, 7.751, 8.266], [4.211, 2.76, 4.63], [7.98, 3.961, 4.192], [0.308, 4.156, 1.906], [8.917, 0.44, 7.024], [5.288, 8.716, 3.259], [0.641, 7.834, 10.235], [2.133, 1.677, 2.405], [5.518, 6.546, 0.691], [3.556, 4.476, 2.4]], "Hf": [[1.748, 1.891, 7.141], [9.454, 1.963, 9.92], [4.472, 3.868, 7.303], [2.295, 9.096, 2.949], [0.406, 5.498, 7.758], [7.838, 9.077, 0.94], [1.363, 8.609, 7.132], [3.083, 6.437, 4.961], [7.822, 3.709, 7.993], [2.247, 3.519, 9.859]], "N": [[8.867, 0.58, 0.93], [8.859, 5.323, 8.609], [9.073, 7.734, 10.035], [6.834, 9.767, 2.824], [0.432, 0.133, 6.553], [4.071, 0.045, 9.746], [7.394, 5.794, 4.888]], "O": [[8.197, 8.402, 5.319], [5.78, 2.001, 1.515], [7.956, 2.153, 3.378], [9.887, 7.493, 7.133], [8.713, 8.078, 2.483], [0.63, 2.486, 5.409], [7.635, 3.107, 10.032], [5.787, 2.12, 7.522], [9.907, 5.186, 5.947], [1.323, 9.122, 9.196], [9.661, 0.093, 3.761], [7.926, 3.202, 5.908], [6.979, 5.577, 0.411], [8.178, 9.459, 7.944], [1.948, 4.99, 4.28], [3.124, 2.964, 6.007], [3.618, 7.706, 3.367], [1.765, 0.09, 1.436], [6.222, 4.817, 7.764], [9.656, 4.249, 3.523], [1.136, 7.859, 1.687], [1.179, 3.683, 7.969], [5.49, 3.616, 5.479], [0.16, 7.195, 4.251], [2.051, 4.545, 1.479], [5.38, 8.754, 5.174], [4.79, 4.717, 1.106], [5.459, 9.642, 7.581], [3.485, 2.423, 8.493], [3.038, 2.074, 0.837], [3.47, 8.22, 7.833], [2.021, 0.612, 3.914], [0.197, 3.579, 0.185], [0.476, 2.329, 2.387], [5.89, 7.163, 2.385], [3.405, 4.869, 8.765], [1.41, 6.514, 9.327], [6.94, 7.387, 7.327], [3.235, 0.407, 6.936], [4.157, 9.964, 2.374], [6.262, 8.408, 10.21], [1.203, 1.488, 9.233], [2.56, 8.585, 5.416], [9.738, 5.691, 1.468], [2.029, 6.476, 6.854], [3.33, 2.847, 3.148], [6.892, 4.313, 2.744], [5.422, 1.445, 4.453], [8.956, 1.905, 8.006], [4.221, 7.128, 9.89], [4.425, 5.298, 3.723], [7.494, 0.518, 5.926], [4.51, 5.961, 6.332]]}}, "run_times": ["melt and quench on the learned potential PET-MAD-S 1.6 (with VASP's single points, to correct its pressure), 6 runs (96 to 101 atoms): 5,967 to 6,623 s each on 4 vCPUs (AMD EPYC).", "r²SCAN+rVV10 relaxation in VASP, 6 runs (96 to 101 atoms): 205 to 444 s each on 16 vCPUs (AMD EPYC, Intel Xeon).", "r²SCAN response to a field in VASP, 4 runs (96 to 101 atoms): 708 to 1,719 s each on 16 vCPUs (AMD EPYC, Intel Xeon).", "r²SCAN+rVV10 force constants in VASP, 4 runs (96 to 101 atoms): 431 to 795 s each on 16 vCPUs (AMD EPYC, Intel Xeon).", "r²SCAN+rVV10 elastic constants in VASP, 6 runs (96 to 101 atoms): 631 to 938 s each on 16 vCPUs (AMD EPYC, Intel Xeon).", "HSE06 levels in VASP, 4 runs (96 to 101 atoms): 99 to 298 s each on 16 vCPUs (AMD EPYC, Intel Xeon).", "r²SCAN optical spectrum in VASP, 4 runs (96 to 101 atoms): 309 to 538 s each on 16 vCPUs (AMD EPYC, Intel Xeon)."]}